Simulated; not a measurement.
{"formula": "BaCr4S7", "space_group": "P2_1/c", "property": "band gap", "method": {"name": "HSE06, without phonons or spin–orbit coupling", "program": "dft", "known_error": "In our tests on 44 magnetic insulators of 3d metals, HSE06 missed the measured gap, mostly an edge of absorption, by 0.7 eV on average, and was usually too wide."}, "notes": ["Whether the gap is direct is judged in the zone of the magnetic cell, which is twice as large as the crystal's primitive cell and folds its bands.", "HSE06 can open a false gap in a magnetic chalcogenide, pnictide or intermetallic compound of V, Cr, Fe, Co or Ni that is really a metal, or make a real gap far too wide: in one of our tests three times the measured one.", "The remaining notes are on the crystal's structure and ground state.", "r²SCAN can choose the wrong magnetic order, or give one to a crystal that really has none."], "values": {"band_gap_eV": 1.56, "gap_type": "direct", "least_direct_gap_eV": 1.56}, "structure": {"cell": {"a": 6.79, "b": 22.885, "c": 5.943, "beta": 89.97}, "sites": [["Ba", "4e", 0.1281, 0.1721, 0.1068], ["Cr", "4e", 0.1279, 0.5005, 0.2317], ["Cr", "4e", 0.3688, 0.7494, 0.1184], ["Cr", "4e", 0.3706, 0.6274, 0.7412], ["Cr", "4e", 0.3751, 0.0076, 0.2558], ["S", "4e", 0.1196, 0.062, 0.4168], ["S", "4e", 0.1279, 0.5555, 0.5866], ["S", "4e", 0.1365, 0.7005, 0.865], ["S", "4e", 0.3725, 0.5605, 0.0606], ["S", "4e", 0.3684, 0.6695, 0.3787], ["S", "4e", 0.3792, 0.0596, 0.9047], ["S", "4e", 0.3987, 0.2009, 0.6353]], "relaxed_in": "r²SCAN", "starting_structure": "a calculated one from the Materials Project"}, "ground_state": {"method": "r²SCAN", "program": "dft", "energy_above_hull_meV_per_atom": 8, "band_gap_eV": 0.98, "magnetic_order": "antiferromagnetic"}, "run_times": {"this_property": ["HSE06 single point with band energies (96 atoms, 4 k-points, bands at 1 k-point, spin-polarised): 4.0 min on 32 vCPUs (AMD EPYC)."]}}